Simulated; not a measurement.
{"property": "binding of a point defect to a dislocation", "host": "AlAs", "host_structure": "zinc-blende", "dislocation": "perfect 60° dislocation", "burgers_vector": "1/2⟨110⟩, 4.02 Å long", "line": "⟨110⟩", "glide_plane": "{111}", "core": "Al core", "form": "glide set, with a 5/7 ring and a single period (rings as seen along the line)", "defect": "Ti in place of Al", "series": ["Substitutes for Al, and its vacancy, at the perfect 60° dislocation (Al core) in AlAs, by defect", "Ti in place of Al at the dislocations of AlAs, by dislocation"], "definition": "The defect's energy in the perfect crystal less that at its best place found at the core, each over the same cell without it, so that a positive value means attraction. The defect is defined by the atoms added and removed, and may take any shape. The main value has the Fermi level at the middle of each method's own gap, and on each side the charge that HSE06 makes stable there, among those found. The cores' own bands keep their filling.", "cell": "A periodic cell of 576 atoms, 16.1 Å long along the line, has two straight dislocations of opposite sign. Each lies 20 Å from the nearest other, and the cell was strained to cancel its mean stress, except along the line. They were begun undissociated, and the cell is too small for widely split partials. The two cores are chemically unlike, and can carry opposite charges, which shifts each one's electrostatic potential. One dislocation takes the defect.", "method": "Plane-wave PAW DFT in our DFT code, at 0 K, with no vibrations or spin–orbit coupling. Every run has a cutoff of 330 eV (the middle of its fade, and below the program's default for many elements), with our DFT code's larger frozen core for As, and Gaussian smearing of 0.01 eV. r²SCAN relaxed the structures, at its own lattice. The values in HSE06 and a dielectric-dependent r²SCAN hybrid (12.1% exact exchange, which is 1/ε∞ in r²SCAN) are single points on those. Each supercell's energy follows our DFT code's search for lower electronic states, magnetic ones included. The reference is a perfect supercell of 576 atoms with the same length along the line. Forces are under 0.02 eV/Å, at the k-point (¼, ¼, ¼). Charged cells have Kumagai and Oba's correction, with r²SCAN's static permittivity (a mean of 10.3), and the two cells are aligned by the potential at the atoms farthest from the cores. A charge counts only where our own test finds its carriers bound to the defect, and not spread through the cell or along a core. A carrier that only a hybrid's own relaxation would trap is missed.", "search": "At the core the learned potential PET-MAD made 56 relaxations, from unlike sites and from random leaps. At each charge of the main search another learned potential relaxed 36 starts. DFT relaxed 18 structures: the lowest of those and some sites picked for their strain or bonding, and at other charges its own lowest. The perfect crystal was searched likewise, with 3 in DFT. At the charge −1 at the core, HSE06 was also run on a structure of higher spin (3 As + 3 Al at 2.54–2.94 Å, 0.8 Å from the core's middle), which in r²SCAN has 2 μB and lies 0.01 eV above the best. Each hybrid that ran at that charge takes the lower of the two, which in HSE06 is that structure. At the charge −2 at the core, HSE06 was also run on a structure of higher spin (4 As at 2.58–2.71 Å, 3.5 Å from the core's middle), which in r²SCAN has 3 μB and lies 0.24 eV above the best. It isn't used. At the charge 0 HSE06 prefers a state at the core whose place or spin is like the crystal's, and which lies 0.01 eV above r²SCAN's best in r²SCAN, so every method takes that one.", "known_errors": "This kind of calculation missed its small check against measurements. In Si, r²SCAN binds neutral O 44% and neutral B 90% more strongly than measured, and neutral Au 53% more weakly, though measurements average over sites. A weaker check of sites, mostly against images of nitride alloys, passed with 9 of 10: in eight cases in GaN, AlN and diamond (four from one experiment) r²SCAN puts the solute on the observed side of the core, as its size alone would, and in GaN it picks the dislocation that gathers more Al, but not the one that gathers more Mg. Binding energies in other hosts, and the charge levels, are unchecked. In 15 repeats, a cell with 1.8 times the atoms changed r²SCAN's binding by 0.025 eV (3%) on average, and by up to 0.08 eV (20%) for a charged dopant in GaAs. In 5, a longer line changed it by 0.016 eV (1%) on average. In 29 random cases, two searches from different seeds, one twice as wide and neither with exchanges of atoms, gave main values within 0.05 eV in 25. For a vacancy and an interstitial in SiC they differed by 0.6 and 0.7 eV (19 and 66%). In 6 cases the energy at some charge differed by over 0.1 eV, so the other charges and the levels are less sure. On 67 bindings in 14 semiconductors, r²SCAN in VASP differed by 0.024 eV (2%) on average, and at most by 0.18 eV (43%), for Cu in InP. That leaves out five in which VASP ended in another spin state, and those in which it gave no value. In 58 tests of r²SCAN, PBEsol and RPBE on small cells, these settings gave forces within 0.5% of those at 600 eV with the default cores.", "charge": {"at_the_core": 0, "in_the_perfect_crystal": 0}, "binding_energy_eV": {"r²SCAN": 0.49, "HSE06": 0.5, "dielectric-dependent r²SCAN hybrid": 0.5}, "agreement": "All find attraction. They span 0.01 eV, or 2% of their mean size.", "by_charge": {"+1": {"r²SCAN at the core": "3 As + 3 Al at 2.45–3.00 Å, 0.0 μB", "r²SCAN in the perfect crystal": "4 As at 2.47–2.48 Å, 0.0 μB", "binding_eV": {"r²SCAN": 0.33, "HSE06": 0.45}}, "0": {"r²SCAN at the core": "4 As at 2.54–2.68 Å, 1.0 μB", "r²SCAN in the perfect crystal": "4 As at 2.52 Å, 1.0 μB", "binding_eV": {"r²SCAN": 0.49, "HSE06": 0.5}}, "−1": {"r²SCAN at the core": "4 As + 2 Al at 2.50–3.01 Å, 0.0 μB", "r²SCAN in the perfect crystal": "4 As at 2.55 Å, 2.0 μB", "binding_eV": {"r²SCAN": 1.11, "HSE06": 0.98}}, "−2": {"r²SCAN at the core": "4 As + 2 Al at 2.52–3.04 Å, 1.0 μB, but not stable while the clean core is neutral, so the core itself may hold these carriers", "r²SCAN in the perfect crystal": "not calculated"}}, "charge_levels": {"about": "Transitions between the charges that count, in eV above the perfect crystal's valence edge, so with no shallow, hydrogen-like ones. HSE06 has only the charges that r²SCAN makes stable, or nearly so, in or near its gap, at the core or in the crystal. The core's are given only within the window in which the clean core stays neutral, as judged by the clean array's bands and by opening or forming a bond to trap two carriers, with like trials of one.", "r²SCAN": {"crystal's_gap": 1.81, "in_the_perfect_crystal": {"+1/0": 0.75, "0/−1": 1.54}, "window": [0.4, 1.21], "at_the_core": {"+1/0": 0.59, "0/−1": 0.92}, "binding_eV_with_the_Fermi_level_at_the_window's_ends": [0.33, 0.78]}, "HSE06": {"crystal's_gap": 2.09, "in_the_perfect_crystal": {"+1/0": 0.65, "0/−1": 1.69}, "window": [0.43, 1.48], "at_the_core": {"+1/0": 0.6, "0/−1": 1.21}, "binding_eV_with_the_Fermi_level_at_the_window's_ends": [0.45, 0.77]}}, "by_place": {"about": "r²SCAN's binding at each unlike place that it relaxed, with the charge 0 there and in the perfect crystal.", "columns": ["x from the core's middle (Å)", "y", "the clean site's volume (% over the crystal's)", "nearest atoms", "binding (eV)"], "rows": [[2.4, -2.6, 9.4, "4 As at 2.54–2.68 Å", 0.49], [0.3, 0.6, 18.6, "3 As + 3 Al at 2.54–2.99 Å", 0.5], [-1.4, -2.6, 8.4, "4 As at 2.55–2.64 Å", 0.46], [5.3, 0.6, -1.2, "4 As at 2.51–2.59 Å", 0.41], [-3.0, 0.7, -1.7, "4 As + 1 Al at 2.50–3.08 Å", 0.4], [-3.2, 0.7, -1.7, "4 As at 2.51–2.58 Å", 0.39], [-1.6, 3.8, -6.5, "4 As + 1 Al at 2.44–3.00 Å", 0.28], [2.2, 0.8, 0.7, "3 As + 2 Al at 2.44–2.98 Å", 0.14], [-9.5, -9.4, 0.1, "4 As at 2.51–2.53 Å", 0.03, "between the dislocations"]]}, "structures_in_r²SCAN": {"about": "Of the main states. Atoms are given in Å from the guest, with z along the line, and at the core y normal to {111}. The crystal's nearest neighbours are 2.46 Å apart. A Löwdin charge depends on its basis, and suits only a comparison of the two places.", "clean_core": {"period_ang": 4.02, "in_8.03_ang_of_line": {"rings_of_3_4_5_or_7_atoms": {"5": 2, "7": 6}, "atoms_without_their_four_usual_neighbours": {"Al bonded to 1 Al and 2 As": 2, "Al bonded to 1 Al and 3 As": 2}}, "shortest_and_longest_bonds_ang": {"Al–As": [2.38, 2.64], "Al–Al": [2.53, 2.53]}, "least_and_greatest_bond_angle_deg": [92, 141]}, "at_the_core": {"ang_from_the_core's_middle": 3.5, "side": "away from the extra half-plane (stretched)", "clean_site's_Voronoi_volume_percent_over_the_crystal's": 9.4, "clean_site's_neighbours": {"As": 4}, "electron's_potential_energy_at_the_clean_site_over_the_far_atoms'_eV": -0.49, "nearest_atoms": "4 As at 2.54–2.68 Å", "ang_off_its_site": 0.13, "host_atoms_that_moved_over_0.3_bonds": 0, "Lowdin_charge_e": 0.97, "moment_added_to_the_cell_muB": 1.0, "guest's_Hirshfeld_moment_muB": 0.97, "atoms": ["Ti 0.00 0.00 0.00", "As 1.24 -0.98 -1.99", "As 0.90 2.36 0.33", "As 1.30 -0.91 2.01", "As -2.54 -0.77 -0.37", "Al -0.11 3.35 -1.67", "Al 0.13 -0.06 4.01", "Al 0.11 -0.08 -4.01", "Al 1.08 -3.41 1.94", "Al -0.11 3.42 2.32", "Al 3.68 -0.17 -1.93", "Al 1.08 -3.45 -2.06", "Al -2.51 -3.31 -0.24", "Al -3.86 -0.08 1.61", "Al 3.72 -0.16 2.09"]}, "in_the_perfect_crystal": {"nearest_atoms": "4 As at 2.52 Å", "ang_off_its_site": 0.0, "host_atoms_that_moved_over_0.3_bonds": 0, "Lowdin_charge_e": 0.95, "moment_added_to_the_cell_muB": 1.0, "guest's_Hirshfeld_moment_muB": 0.91, "relaxation_volume_from_the_cell's_pressure_ang3": 5.6, "atoms": ["Ti 0.00 0.00 0.00", "As 1.20 -0.85 -2.04", "As -0.02 2.52 0.00", "As 1.20 -0.85 2.04", "As -2.38 -0.82 0.00", "Al 0.00 0.00 4.02", "Al 0.00 0.00 -4.02", "Al -2.32 -3.28 0.00", "Al 2.32 3.29 0.00", "Al 1.17 -3.30 -2.02", "Al 3.51 0.00 2.02", "Al 1.17 -3.30 2.02", "Al -1.17 3.31 2.02", "Al 3.51 0.00 -2.02", "Al -1.17 3.30 -2.02", "Al -3.51 0.00 2.02", "Al -3.51 0.00 -2.02"]}}, "run_times": ["r²SCAN relaxation of the host alone in the dipole's cell, with a search for lower electronic states, in our DFT code (576 atoms): 31 s on one H100.", "a search of a defect's sites and shapes, with the learned potential PET-MAD, 2 runs (576 atoms): 158 to 241 s each on 16 vCPUs (AMD EPYC 9755, Intel Xeon).", "r²SCAN relaxation of the defect in the dipole's cell, with a search for lower electronic states, in our DFT code, 18 runs (576 atoms): 51 to 135 s each on one H100.", "relaxations with a learned potential, and not DFT, 7 runs (576 atoms): 4 to 7 s each on one shared H100.", "r²SCAN relaxation of the host after the guest has left, in the dipole's cell, with a search for lower electronic states, in our DFT code, 9 runs (576 atoms): 30 to 51 s each on one H100.", "HSE06 single point of the defect in the dipole's cell, with a search for lower electronic states, in our DFT code, 8 runs (576 atoms): 82 to 384 s each on one H100.", "HSE06 single point of the host alone in the dipole's cell, with a search for lower electronic states, in our DFT code (576 atoms): 49 s on one H100.", "r²SCAN relaxation of carriers that the clean core traps, in the dipole's cell, with a search for lower electronic states, in our DFT code, 6 runs (576 atoms): 59 to 169 s each on one H100.", "HSE06 single point of carriers that the clean core traps, in the dipole's cell, with a search for lower electronic states, in our DFT code, 3 runs (576 atoms): 52 to 53 s each on one H100.", "dielectric-dependent r²SCAN hybrid single point of the defect in the dipole's cell, with a search for lower electronic states, in our DFT code, 2 runs (576 atoms): 146 to 150 s each on one H100.", "dielectric-dependent r²SCAN hybrid single point of the host alone in the dipole's cell, with a search for lower electronic states, in our DFT code (576 atoms): 70 s on one H100.", "r²SCAN relaxation of the host alone in the perfect supercell, with a search for lower electronic states, in our DFT code (576 atoms): 24 s on one H100.", "r²SCAN relaxation of the defect in the perfect supercell, with a search for lower electronic states, in our DFT code, 3 runs (576 atoms): 47 to 77 s each on one H100.", "HSE06 single point of the defect in the perfect supercell, with a search for lower electronic states, in our DFT code, 3 runs (576 atoms): 61 to 315 s each on one H100.", "HSE06 single point of the host alone in the perfect supercell, with a search for lower electronic states, in our DFT code (576 atoms): 50 s on one H100.", "dielectric-dependent r²SCAN hybrid single point of the defect in the perfect supercell, with a search for lower electronic states, in our DFT code (576 atoms): 279 s on one H100.", "dielectric-dependent r²SCAN hybrid single point of the host alone in the perfect supercell, with a search for lower electronic states, in our DFT code (576 atoms): 72 s on one H100."]}